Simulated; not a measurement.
{"formula": "Hf4PdCuP2", "space_group": "Pm", "property": "Bader charges", "method": {"name": "r²SCAN, with Bader's analysis of the density", "program": "our DFT code", "known_error": "In our tests on over 100 crystals, our DFT code's and VASP's mean charges of an element differed by 0.01 e in the median, and by about 0.3 e at most, in perchlorates, where our DFT code's match a calculation with all the electrons."}, "notes": ["Sites are numbered by element in the order of the structure's list, and are given only where an element's atoms differ by 0.05 e or more.", "A Bader charge is not an oxidation state: in a salt it's usually smaller, and in an alloy it also counts how the atoms share the space.", "Our own script averages the atoms' charges, and gives any maximum of the density on a bond between two like atoms of a non-metal or metalloid to those atoms.", "Electrons between the atoms, as in an electride, count as an atom's unless the density has a maximum there.", "The values leave out spin–orbit coupling."], "structure": {"cell": {"a": 5.281, "b": 3.624, "c": 7.588, "beta": 110.19}, "sites": [["Hf", "1a", 0, 0, 0], ["Hf", "1a", 0.4912, 0, 0.4981], ["Hf", "1b", 0.0565, 0.5, 0.6589], ["Hf", "1b", 0.5508, 0.5, 0.138], ["Pd", "1a", 0.9131, 0, 0.3658], ["Cu", "1b", 0.6328, 0.5, 0.7838], ["P", "1a", 0.4142, 0, 0.8631], ["P", "1b", 0.1568, 0.5, 0.2733]], "relaxed_in": "r²SCAN", "starting_structure": "a calculated one from the Open Quantum Materials Database"}, "values": {"mean_charges_e": {"Hf": 1.54, "Pd": -1.64, "Cu": -1.24, "P": -1.64}, "charges_of_unlike_sites_e": {"Hf1": 1.46, "Hf2": 1.61, "Hf3": 1.53, "Hf4": 1.57, "P1": -1.72, "P2": -1.57}, "mean_basin_volumes_Å3": {"Hf": 14.5, "Pd": 21.5, "Cu": 17.2, "P": 19.8}}, "ground_state": {"method": "r²SCAN", "program": "our DFT code", "energy_above_hull_meV_per_atom": 79, "magnetic_order": "none"}, "run_times": {"this_property": ["Our DFT code, r²SCAN single point with Bader charges (8 atoms, 630 k-points): 30 s on 16 vCPUs (AMD EPYC)."]}}